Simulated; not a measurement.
{"formula": "NaTlHg2Cl8", "space_group": "P-1", "property": "spin–orbit splittings at the band edges", "method": {"name": "r²SCAN with spin–orbit coupling", "program": "dft", "known_error": "In our tests on 11 semiconductors with no atom heavier than tellurium, r²SCAN's split-off energies were typically 5% under the measured ones (in Carrier and Wei, arXiv:cond-mat/0403409), while its gaps are usually too narrow, and its spin splittings have had only one test against measurement (Sakano et al., arXiv:1205.3005)."}, "notes": ["The bands, and so the gap, were made self-consistent with spin–orbit coupling, with no atom moved.", "The crystal has an inversion, which with time reversal keeps every level twofold, so no band's spins are split.", "Coordinates of k are in the reciprocal axes of the conventional cell.", "The remaining notes are on the crystal's structure and ground state.", "The gap of a halide in r²SCAN+rVV10 is typically 25 to 35% too narrow, by our tests."], "structure": {"cell": {"a": 6.234, "b": 6.609, "c": 7.901, "alpha": 93.76, "beta": 99.74, "gamma": 91.46}, "sites": [["Na", "1a", 0, 0, 0], ["Tl", "1b", 0, 0, 0.5], ["Hg", "2i", 0.4855, 0.4998, 0.7528], ["Cl", "2i", 0.2306, 0.8544, 0.2906], ["Cl", "2i", 0.2529, 0.8741, 0.7582], ["Cl", "2i", 0.2409, 0.3645, 0.5042], ["Cl", "2i", 0.2478, 0.3685, 0.0135]], "relaxed_in": "r²SCAN+rVV10", "starting_structure": "a calculated one from the Alexandria database"}, "values": {"r²SCAN_gap_without_the_coupling_eV": 2.13, "r²SCAN_gap_with_the_coupling_eV": 2.11, "valence_top_at": "zone-boundary point k = (0, 0.5, 0)", "conduction_bottom_at": "Γ", "valence_spin_splitting_meV": 0, "valence_spin_splitting_coefficient_α_eV_Å": 0, "conduction_spin_splitting_meV": 0, "conduction_spin_splitting_coefficient_α_eV_Å": 0}, "ground_state": {"method": "r²SCAN+rVV10", "program": "dft", "energy_above_hull_meV_per_atom": 23, "magnetic_order": "none"}, "notes_on_the_results": {"notes": ["Without the coupling, neither edge is a threefold level that lies clear of the other bands, so no split-off energy is given."]}, "run_times": {"this_property": ["r²SCAN single point (12 atoms, 36 k-points): 16 s on 4 vCPUs (Intel Xeon).", "r²SCAN single point (12 atoms, 120 k-points): 22 s on 16 vCPUs (Intel Xeon).", "r²SCAN single point with band energies, 2 runs (12 atoms, 36 k-points): 8 s (bands at 44 k-points) and 17 s (bands at 140 k-points) on 16 vCPUs (Intel Xeon).", "r²SCAN single point with band energies (12 atoms, 36 k-points, bands at 30 k-points): 21 s on 4 vCPUs (Intel Xeon).", "r²SCAN+SOC single point with band energies (12 atoms, 36 k-points, with a search for the band edges over many further k-points): 20 s on 16 vCPUs (Intel Xeon).", "Together these used 20 vCPU-minutes."]}}